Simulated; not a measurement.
{"formula": "Cs2CoPu3O12", "space_group": "P-1", "property": "relaxed structure and formation energy", "method": {"name": "r²SCAN+U (U = 2.3 eV on Co and 1 eV on Pu)", "program": "dft", "known_error": "On 18 oxides and halides of Np and Pu in our tests, each left out of the fit of its elements' energies, it missed measured formation enthalpies by 0.04 eV per atom on average, but, partly against estimated enthalpies, it put some halides 0.05 to 0.27 too low."}, "notes": ["A learned potential took the relaxation's first steps, and DFT finished it. No distortion of lower symmetry was looked for, except any that an order of spins or orbitals brings, so the crystal may be unstable against one.", "The values with spin–orbit coupling rest on a further run, with no atom moved and the spins started along c. All the others leave it out.", "The hull is built from a list of measured and predicted phases of these elements, in the same method. Most of those were relaxed by a learned potential and then loosely by DFT, which in a few left the potential's cell as it was.", "The energies of the metals with a U, and of O₂, F₂ and Cl₂, each have a shift that is fitted to measured formation enthalpies.", "The density takes Pu's mass number as 244.", "A label such as Pu1 counts that element's sites, in the structure's order.", "The formation energy is relative to bcc Cs, Co's fitted energy, Pu's fitted energy and O₂'s fitted energy.", "Our list of phases has no other structure of this formula, so none was compared.", "The moments on plutonium are the spins alone, without the orbital moment, which opposes the spin and is usually as large or larger. The real moments on plutonium, and their order, may be quite different, or they may vanish.", "Plutonium has no stable isotope, so this crystal is radioactive.", "The formation energy isn't corrected for spin–orbit coupling.", "In our tests on oxides, the gap in r²SCAN with a U missed measured ones by 0.5 eV on average, and was about as often too wide as too narrow.", "With spin–orbit coupling a gap in r²SCAN+U is usually too narrow, so it needn't be nearer the real one than the gap without.", "r²SCAN+U can choose the wrong magnetic order, or give one to a crystal that really has none.", "With a U, an order of the d orbitals can distort a crystal far more than it really does."], "caution": "Some of these results are doubtful; see the notes after them.", "values": {"formation_energy_eV_per_atom": -2.254, "energy_above_hull_meV_per_atom": 85, "band_gap_eV": 0.96, "gap_is_direct": false, "least_direct_gap_eV": 1.06, "density_g_per_cm3": 6.62, "volume_Å3_per_atom": 17.42, "magnetic_order": "ferromagnetic", "kind_of_order_is_decided_in_this_method": true, "net_moment_μB_per_formula_unit": 9.0, "band_gap_with_spin_orbit_eV": 0.85, "dimensions_of_bonding": 3, "is_polar": false, "nearest_neighbours_Å": {"Co–O": 1.82, "Pu–O": 1.85, "Cs–O": 3.27}, "neighbours": {"Cs": "17 O at 3.27 to 4.08 Å [1 more O at 4.23 Å]", "Co": "6 O (2 at 1.82, 2 at 2.06 and 2 at 2.09 Å, the nearest two 180° apart) [CoO₆ octahedron, uneven bonds]", "Pu1": "6 O (2 at 1.88, 2 at 1.97 and 2 at 2.17 Å) [PuO₆ octahedron, uneven bonds]", "Pu2": "6 O (2 at 1.85, 2 at 2.06 and 2 at 2.34 Å) [PuO₆ octahedron, uneven bonds]", "Pu3": "6 O (2 at 1.90, 2 at 2.05 and 2 at 2.26 Å) [PuO₆ octahedron, uneven bonds]", "O1 and O3": "1 Pu at 1.85 to 1.88 Å, 1 Co at 2.06 to 2.09 Å and 1 Cs at 3.34 to 3.41 Å", "O2": "2 Pu at 2.06 and 2.17 Å (138° apart) and 3 Cs (1 at 3.33, 1 at 3.61 and 1 at 3.84 Å)", "O4": "1 Co at 1.82 Å, 1 Pu at 2.05 Å and 1 Cs at 3.46 Å", "O5 and O6": "2 Pu (1 at 1.90 to 1.97 and 1 at 2.26 to 2.34 Å) (135 to 136° apart) and 2 Cs at 3.27 to 3.62 Å"}, "shortest_distances_of_other_pairs_Å": {"Co–Pu": 3.68, "Pu–Pu": 3.92}, "lowest_mixture_of_other_formulas": [{"formula": "CsPuO4", "space_group": "P2_1/c", "share_of_atoms": 0.667, "formation_energy_eV_per_atom": -2.352, "structure_is_by_analogy": true}, {"formula": "PuO2", "space_group": "Fm-3m", "share_of_atoms": 0.167, "formation_energy_eV_per_atom": -3.613, "structure_is_from": "the Materials Project"}, {"formula": "Co3O4", "space_group": "Fd-3m", "share_of_atoms": 0.13, "formation_energy_eV_per_atom": -1.309, "structure_is_from": "the Materials Project"}, {"formula": "O2", "share_of_atoms": 0.037}], "energy_above_that_mixture_meV_per_atom": 85}, "structure": {"cell": {"a": 7.366, "b": 7.394, "c": 7.463, "alpha": 64.26, "beta": 63.97, "gamma": 64.15}, "sites": [["Cs", "2i", 0.3715, 0.3617, 0.3818], ["Co", "1a", 0, 0, 0], ["Pu", "1b", 0, 0, 0.5], ["Pu", "1c", 0, 0.5, 0], ["Pu", "1d", 0.5, 0, 0], ["O", "2i", 0.0413, 0.0722, 0.6884], ["O", "2i", 0.0672, 0.6715, 0.688], ["O", "2i", 0.0736, 0.6778, 0.0514], ["O", "2i", 0.2818, 0.9618, 0.9301], ["O", "2i", 0.3037, 0.9523, 0.3411], ["O", "2i", 0.357, 0.2943, 0.9369]], "relaxed_in": "r²SCAN+U (U = 2.3 eV on Co and 1 eV on Pu)", "before_relaxation": {"source": "a calculated one from the Alexandria database", "space_group": "R-3m", "cell": {"a": 7.822, "c": 17.303}, "sites": [["Cs", "6c", 0, 0, 0.3729], ["Co", "3a", 0, 0, 0], ["Pu", "9d", 0.5, 0, 0.5], ["O", "18h", 0.1179, 0.8821, 0.9382], ["O", "18h", 0.1276, 0.8724, 0.1967]]}}, "notes_on_the_results": {"notes": ["The crystal's relaxation began in space group R-3m with 18 atoms in the primitive cell, and didn't keep that symmetry.", "Through its 6 O, Co shares corners with 6 Pu. Through its 6 O, each Pu shares corners with 2 Co and 4 Pu (Pu–O–Pu 135 to 138°). That count leaves out Cs.", "Occupations of the d and f shells' natural orbitals, out of 1 for each spin, with U = 2.3 eV on Co and 1 eV on Pu: Co, majority 1.00, 0.99 × 2, 0.98, 0.96 and minority 0.99, 0.38, 0.24, 0.17, 0.16; Pu3, majority 0.99, 0.98, 0.57, 0.47, 0.27, 0.20, 0.19 and minority 0.40, 0.24, 0.19, 0.14, 0.13, 0.07, 0.00; Pu2, majority 0.99, 0.97, 0.62, 0.40, 0.28, 0.20, 0.16 and minority 0.45, 0.28, 0.19, 0.14, 0.13, 0.07, 0.00; Pu1, majority 0.99, 0.61, 0.51, 0.41, 0.27, 0.25, 0.21 and minority 0.45, 0.36, 0.24, 0.22, 0.19, 0.16, 0.00. These 5f orbitals are found without spin–orbit coupling, which would mix them, so the real states are combinations of them.", "The electrons with a U may settle in several states, and this is the lowest that a search found in this cell. The orbitals with a U have less symmetry than the starting structure, and the atoms were free to follow.", "The band gap is indirect, from the zone-boundary point k = (0.5, 0.5, 0) to the zone-boundary point k = (0.5, 0.5, 0.5). Both edges of the gap belong to the majority spin. The least direct gap within one spin lies at the zone-boundary point k = (0.5, 0.5, 0.5). Here k is in the reciprocal axes of the conventional cell.", "In r²SCAN+U, a start with all its Co switched from high to low spin relaxes to about 188 meV per switched Co above the ground state. Any remaining spins were started parallel, so that figure includes whatever that costs against their best order. Another of its starts ends closer, 172 meV per switched Co above the ground state, with all of its Co at low spin. The balance between spin states depends strongly on the U, so the real crystal may be in another.", "Its competing phases had fewer starts in their searches, so one with Co may have a lower state too, which would raise the energy above the hull."]}, "run_times": {"relaxation_and_ground_state": ["The learned potential PET-OMat, first guess at the structure, which DFT may not use (18 atoms): 9 s on 4 vCPUs (Intel Xeon).", "r²SCAN+U single point, 3 runs (18 atoms, 50 k-points, spin-polarised): 61 to 79 s each on 4 vCPUs (Intel Xeon), summing to 3.4 min.", "r²SCAN+U single point, 63 runs: from 23 s (18 atoms, 3×3×3 k-mesh, spin-polarised, light settings) to 21 min (36 atoms, 72 k-points, spin-polarised) on 16 vCPUs, summing to 4.4 h.", "r²SCAN+U search for the lowest filling of the orbitals, 4 runs (18 atoms, spin-polarised, light settings): from 76 s (12 k-points) to 25 min (2×2×2 k-mesh) on 4 vCPUs (Intel Xeon), summing to 50 min.", "r²SCAN+U search for the lowest filling of the orbitals (18 atoms, 12 k-points, spin-polarised, light settings): 30 s on 16 vCPUs (Intel Xeon).", "r²SCAN+U single point, with its SCF unconverged, 2 runs (18 atoms, 50 k-points, spin-polarised): 8.5 to 9.2 min each on 4 vCPUs (Intel Xeon).", "r²SCAN+U relaxation, 15 runs (spin-polarised): from 2.1 min (18 atoms, 4×4×4 k-mesh, 2 steps) to 45 min (18 atoms, 4×4×4 k-mesh, 17 steps) on 16 vCPUs (Intel Xeon), summing to 3.5 h.", "r²SCAN+U relaxation (36 atoms, 18 k-points, spin-polarised, 7 steps): 16 min on 32 vCPUs (Intel Xeon).", "r²SCAN+U relaxation, with its SCF unconverged, 3 runs (spin-polarised): from 2.1 min (18 atoms, 4×4×4 k-mesh) to 3.9 min (36 atoms, 18 k-points) on 16 vCPUs, summing to 9.2 min.", "r²SCAN+U relaxation, with its SCF unconverged (18 atoms, 4×4×4 k-mesh, spin-polarised): 8.7 min on 4 vCPUs (Intel Xeon).", "r²SCAN+U single point with band energies, 4 runs (18 atoms, spin-polarised): from 65 s (5×5×5 k-mesh, bands at 15 k-points) to 3.6 min (5×5×5 k-mesh, bands at 247 k-points) on 16 vCPUs (Intel Xeon), summing to 8.7 min.", "r²SCAN+U+SOC single point with band energies, 2 runs (18 atoms, 48 k-points): 12 min (bands at 19 k-points) and 31 min (with a search for the band edges over many further k-points) on 16 vCPUs (Intel Xeon).", "Together these used 156 vCPU-hours."]}}